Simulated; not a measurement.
{"material": "amorphous Al₀.₇Zr₀.₃O₁.₂N₀.₃ on Ge", "family": "amorphous insulators on silicon, germanium and other cubic channels", "design": {"channel": "Ge", "host": "Al", "guest": "Zr", "share": 0.3, "nitrogen": 0.2}, "what": "band alignment of amorphous Al₀.₇Zr₀.₃O₁.₂N₀.₃ and Ge(001), as the mean of 10 stacks", "method": "A stack is periodic, with two abrupt interfaces on Ge(001), and has no native oxide, interlayer, hydrogen or fixed charge. The insulator has just enough extra anions to take the electrons of the faces' cut bonds. The insulator was melted and quenched between the faces by the learned potential PET-MAD, with every mass set to 25 u, under restraints that keep the channel whole, its back bonds free of anions, the anions apart and the film unpolarised. Then r²SCAN relaxed it for up to about eight steps at one k-point, with the channel's inner planes held, and lined up the two sides by the potentials at their atoms. The insulator's edges are medians over 6 cells of the glass alone, which PET-MAD quenched and r²SCAN relaxed. They are from PBE0 with 1/ε∞ of exact exchange, in one snapshot of PET-MAD's zero-point and 300 K vibrations. The channel's edges are HSE06's at r²SCAN's lattice, with the valence edge raised as spin–orbit coupling raises r²SCAN's. The code is our DFT code, but for the channel's lattice and spin–orbit shift and the glass's ε∞, which are VASP's. The optical permittivity is from r²SCAN in VASP.", "check_against_measurements": {"summary": "This method failed its check, against internal photoemission from one group on 12 channels and photoemission from seven groups on silicon. Between channels, a change in the insulator's conduction edge over the channel's valence edge was 0.68 eV off (root mean square), where 0.5 was allowed and predicting no change gives 0.70. A change of insulator was 0.69 eV off for electrons, against 0.64, and 0.87 for holes, against 0.92. Without silica, both were about twice as far off as predicting no change. Against internal photoemission, the conduction edges of insulators other than silica lay 0.5 eV too low on silicon, on average, and 0.5 eV too high on germanium. Barriers for holes were 0.7 eV too high on average, and Al₂O₃'s and HfO₂'s on silicon 0.9 to 2.3 eV too high. Nine of the alloy channels weren't compared, SiGe among them. The channel's gap, which the barrier for electrons subtracts, is unchecked, as are the density, the permittivity and the bonds.", "properties": {}}, "caveats": ["The potential feels no long-range field, and it sets where the ions near the interface end up, and so the interface's dipole. Melting eight pairs again in r²SCAN moved their mean barriers by up to 0.7 eV, and the standard errors leave that out.", "A stack has a gap if r²SCAN gives it over 0.3 eV at its one k-point. The others are averaged in, and the mean is unsound if they are the majority.", "By our own rule, a cell is partly crystallised if its cations' strongest Bragg peak is over half a perfect crystal's. Glassy ones have 0.15 to 0.4 of it, and some lie between.", "The hybrid's gaps of these glasses can miss those of real films by about 2 eV either way. Silica's is 9.9 eV against a measured 8.9 (Afanas'ev and Stesmans, 2000)."], "against_photoemission": "This very pair wasn't compared. In the check's Al₂O₃ on Ge, the insulator's conduction edge over the channel's valence edge is 0.58 eV above one group's measured value, and the barrier for holes is 0.48 eV above what follows from that group's gap of the insulator. Nitrogen moves the valence edge, and this design may miss by another amount.", "percent_of_stacks_with_a_gap": 70.0, "channel_gap_ev": 0.618, "values": {"electron_barrier_ev": 2.016, "hole_barrier_ev": 2.547, "insulator_gap_ev": 5.18, "density_g_cm3": 3.787, "optical_permittivity": 3.675}, "standard_errors_of_sampling": {"electron_barrier_ev": 0.157, "hole_barrier_ev": 0.155, "insulator_gap_ev": 0.068, "density_g_cm3": 0.029, "optical_permittivity": 0.029}, "standard_deviation_between_stacks_ev": 0.401, "with_the_glass_edges_from": {"r2scan": {"electron_barrier_ev": 1.392, "hole_barrier_ev": 1.541}, "hse06": {"electron_barrier_ev": 1.676, "hole_barrier_ev": 2.157}, "dielectric_dependent_pbe0_at_rest": {"electron_barrier_ev": 2.104, "hole_barrier_ev": 2.644}}, "partly_crystallised_but_counted_with_the_rest": {"stacks": "0 of 10", "cells_of_the_glass": "0 of 6"}, "definitions": "The barrier for holes is the channel's valence edge less the insulator's, and that for electrons is the insulator's conduction edge less the channel's. By our own rule, the glass's valence edge passes over one filled level for every 20 anions, which in oxides usually puts it 0.2 to 0.7 eV under the highest, and with nitrogen can put it further. Its conduction edge passes over up to as many empty levels that are spread over fewer than ten atoms.", "run_times": ["r²SCAN and HSE06 on the channel's crystal in our DFT code (8 atoms): 44 s on 16 vCPUs (Intel Xeon).", "melt, quench and vibrations of the glass with PET-MAD, 6 runs (115 atoms): 2,243 to 3,361 s each on 4 vCPUs (AMD EPYC).", "r²SCAN relaxation of the glass in our DFT code, 6 runs (115 atoms): 124 to 427 s each on 16 vCPUs (AMD EPYC).", "levels of the glass in our DFT code, once with HSE06 and twice with dielectric-dependent PBE0, 6 runs (115 atoms): 169 to 324 s each on 16 vCPUs (AMD EPYC, Intel Xeon).", "melt and quench of the insulator on the channel with PET-MAD, 10 runs (245 atoms): 569 to 1,751 s each on 16 vCPUs (AMD EPYC, Intel Xeon).", "r²SCAN relaxation of the stack in our DFT code, 10 runs (245 atoms): 228 to 1,145 s each on 16 vCPUs (AMD EPYC, Intel Xeon)."]}